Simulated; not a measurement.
{"formula": "Ca3MgMnO6", "space_group": "R-3c", "property": "magnetic ordering temperature, exchange couplings and magnons", "method": {"name": "r²SCAN+U (U = 1.7 eV on Mn) fit to collinear orders' energies, with a classical Monte Carlo", "program": "The DFT code and UppASD 6.0.2", "known_error": "On oxides and fluorides with a U it was mostly too low, and came within a quarter of the measured ordering temperature for 7 of 9 in our first test but only 1 of 11 in a second, where it gave 0.1 to 2 times the measured one, and it was far too high for a ferromagnetic iodide."}, "notes": ["The couplings are from the energies of collinear orders, with the relaxed crystal held. 11 runs were made, in cells of up to 44 atoms. The k-meshes have 18 to 54 points.", "The magnons are from linear spin-wave theory without anisotropy.", "The Curie–Weiss temperature is much rougher than an ordering temperature, and can have the wrong sign where couplings compete.", "A coupling's neighbours are the number of such pairs that an atom of its first site has, on average.", "With the same couplings, quantum spins S would have mean-field and Curie–Weiss temperatures (S + 1)/S times as large as these classical ones.", "With a U the couplings and magnons may still be too strong. Classical spins order too low, which can hide that in the temperature.", "The remaining notes are on the crystal's structure and ground state.", "In our tests on oxides, the gap in r²SCAN with a U missed measured ones by 0.5 eV on average, and was about as often too wide as too narrow.", "r²SCAN+U can choose the wrong magnetic order, or give one to a crystal that really has none."], "values": {"neel_temperature_K": 17, "mean_field_temperature_K": 25, "curie_weiss_temperature_K": -21, "model_keeps_the_order": true, "magnon_bandwidth_meV": 4.7, "fastest_magnon_speed_km_per_s": 2.9, "slowest_magnon_speed_km_per_s": 1.4, "mean_spins_with_what_they_induce_μB": {"Mn": 3.0}, "chief_couplings": [{"pair": "Mn–Mn", "distance_Å": 5.26, "neighbours": 2, "spins": "opposed", "J_meV": -2.2}, {"pair": "Mn–Mn", "distance_Å": 5.56, "neighbours": 6, "spins": "opposed", "J_meV": -0.27}, {"pair": "Mn–Mn", "distance_Å": 6.33, "neighbours": 6, "spins": "parallel", "J_meV": 0.09}]}, "structure": {"cell": {"a": 9.13, "c": 10.518}, "sites": [["Ca", "18e", 0.3632, 0, 0.25], ["Mg", "6a", 0, 0, 0.25], ["Mn", "6b", 0, 0, 0], ["O", "36f", 0.025, 0.1774, 0.3905]], "relaxed_in": "r²SCAN+U (U = 1.7 eV on Mn)", "starting_structure": "a guess, made by putting other elements into another crystal's structure, and relaxing or resizing it with learned potentials"}, "ground_state": {"method": "r²SCAN+U", "program": "dft", "energy_above_hull_meV_per_atom": 0, "magnetic_order": "antiferromagnetic"}, "notes_on_the_results": {"notes": ["They are fitted to E = −Σ J e·e over pairs of unit vectors, so a positive J favours parallel spins. There are 4 couplings, out to 8.8 Å, which take in those of longer bonds. Of the couplings, 1 is too small to tell from none, and taken as none. The fit misses the energies by 0.01 meV per spin, where those energies span 6.1 meV per spin.", "All of one atom's couplings add up to: Mn +6.57 meV. In such a sum each counts as positive where it favours this order. In the model, parallel spins lie 6.0 meV per spin above this order, with the structure held.", "In the model this order is stable against every small turn, so no spiral, canting or other order lies lower."]}, "run_times": {"this_property": ["r²SCAN+U single point, 2 runs (22 atoms, 54 k-points, spin-polarised): 18 to 20 s each on 4 vCPUs (AMD EPYC).", "r²SCAN+U single point, 9 runs (44 atoms, spin-polarised): from 12 s (24 k-points) to 21 s (18 k-points) on 16 vCPUs (AMD EPYC), summing to 2.4 min.", "UppASD, classical Heisenberg Monte Carlo temperature scan with the model's ground state and spin waves (2 spins and 14 couplings per cell, supercells of some thousands of spins): 20 s on 16 vCPUs (Intel Xeon).", "Together these used 45 vCPU-minutes."]}}